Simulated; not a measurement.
{"formula": "Ba3In9Bi2", "space_group": "Immm", "property": "orbital make-up of the electronic states", "method": {"name": "r²SCAN, with Löwdin's projections of the states", "program": "our DFT code", "known_error": "In our tests on 61 crystals, our DFT code and VASP agreed within 0.05 eV on a centre and 1 point on a share nine times in ten, but another choice of orbitals often changes a share by 10 to 60% of itself, and typically moves a centre by 0.1 eV, or by 0.3 for an early metal's d and 0.7 for a metal's p."}, "notes": ["Our DFT code projects the states on free atoms' orbitals, made orthogonal by Löwdin's method, and our own script averages over energy, so counts and shares are approximate.", "A shell's centre is the mean energy of the middle 80% of its filled states, over all its element's atoms, and its marks are the means around their 10% and 90% points. Its count includes its share of the bonds, so a formally empty shell has one too.", "Energies are from the Fermi level, and states are counted down to −17 eV. A shell may have gaps between its marks, so its centre is a mean and needn't be a level. Weight in a distant band can pull a mark far out, and the centre too.", "Densities of states are of both spins, and are converged to about 5%, except beside narrow peaks and in dips. Those at the Fermi level are averaged over about 0.1 eV, so beside a steep edge they take in its tail.", "The rest of the states lies in shells that aren't named, such as most elements' outer s, or in no orbital, as between the atoms. Most metals' empty p shells aren't projected on, so their neighbours' counts and shares take in part of that weight.", "The empty d shell of Ba is projected on for the shares, and not for the counts.", "The d shell of Ba is wide enough to take in part of the neighbours' states, so its weight at the Fermi level can be too high.", "These states are calculated without spin–orbit coupling, which would split Ba 5p, Bi 6p and In 5p."], "values": {"filled_shells": {"Ba 5p": {"electrons_per_atom": 6.0, "centre_eV": -14.13, "lower_mark_eV": -14.4, "upper_mark_eV": -13.8}, "In 5s": {"electrons_per_atom": 1.3, "centre_eV": -5.3, "lower_mark_eV": -7.8, "upper_mark_eV": -1.7}, "In 5p": {"electrons_per_atom": 2.2, "centre_eV": -2.69, "lower_mark_eV": null, "upper_mark_eV": -0.5}, "Bi 6s": {"electrons_per_atom": 1.8, "centre_eV": -10.75, "lower_mark_eV": -11.4, "upper_mark_eV": -4.4}, "Bi 6p": {"electrons_per_atom": 3.4, "centre_eV": -2.62, "lower_mark_eV": -6.1, "upper_mark_eV": -0.7}}, "states_at_the_fermi_level_per_eV_per_atom": 0.44, "mean_states_per_eV_per_atom_in_ranges_from_the_fermi_level": {"−1.5 to 0 eV": 0.5, "−0.3 to 0 eV": 0.44, "0 to 0.3 eV": 0.39, "0 to 1.5 eV": 0.46}, "shares_at_the_fermi_level_percent": {"In 5p": 49, "Ba 5d": 18, "Bi 6p": 15, "In 5s": 12, "Bi 6s": 2, "the rest": 4}, "states_at_the_fermi_level_per_eV_per_atom_of_its_element": {"Ba 5d": 0.37, "In 5s": 0.081, "In 5p": 0.33, "Bi 6s": 0.06, "Bi 6p": 0.46}}, "structure": {"cell": {"a": 4.964, "b": 11.355, "c": 15.686}, "sites": [["Ba", "2a", 0, 0, 0], ["Ba", "4i", 0, 0, 0.3208], ["In", "2d", 0.5, 0, 0.5], ["In", "8l", 0, 0.2693, 0.1491], ["In", "8l", 0, 0.3726, 0.3265], ["Bi", "4h", 0, 0.2326, 0.5]], "relaxed_in": "r²SCAN", "starting_structure": "a calculated one from the Alexandria database"}, "ground_state": {"method": "r²SCAN", "program": "our DFT code", "energy_above_hull_meV_per_atom": 71, "magnetic_order": "none"}, "notes_on_the_results": {"notes": ["Part of In 5p lies far down, among the s bands, which pull its lower mark down to −8.2 eV, so that isn't given as a value.", "Within 1.5 eV of the Fermi level the density of states, per eV and atom and averaged over about 0.1 eV, is highest (0.67) at +1.45 eV. Within 1.5 eV of the Fermi level it is lowest (0.25) at +0.55 eV."]}, "run_times": {"this_property": ["Our DFT code, r²SCAN single point with density of states, 2 runs (14 atoms, 8×8×8 k-mesh, 15×15×15 k-mesh for the density of states): 3.3 to 3.6 min each on 16 vCPUs (AMD EPYC).", "Of these, the runs added for the analysis of the shells (methods run: r²SCAN) used 58 vCPU-minutes.", "Of these, the runs added for the analysis of the Fermi level (methods run: r²SCAN) used 52 vCPU-minutes.", "A calculation may also rest on runs that weren't added for it."]}}